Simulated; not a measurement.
{"formula": "TiW3P4", "space_group": "Pm", "property": "Bader charges", "method": {"name": "r²SCAN, with Bader's analysis of the density", "program": "our DFT code", "known_error": "In our tests on over 100 crystals, our DFT code's and VASP's mean charges of an element differed by 0.01 e in the median, and by about 0.3 e at most, in perchlorates, where our DFT code's match a calculation with all the electrons."}, "notes": ["Sites are numbered by element in the order of the structure's list, and are given only where an element's atoms differ by 0.05 e or more.", "A Bader charge is not an oxidation state: in a salt it's usually smaller, and in an alloy it also counts how the atoms share the space.", "Our own script averages the atoms' charges, and gives any maximum of the density on a bond between two like atoms of a non-metal or metalloid to those atoms.", "Electrons between the atoms, as in an electride, count as an atom's unless the density has a maximum there.", "The values leave out spin–orbit coupling."], "values": {"mean_charges_e": {"Ti": 1.45, "W": 0.89, "P": -1.03}, "charges_of_unlike_sites_e": {"W1": 0.91, "W2": 0.96, "W3": 0.8, "P1": -0.99, "P2": -1.01, "P3": -1.05, "P4": -1.06}, "mean_basin_volumes_Å3": {"Ti": 9.2, "W": 14.1, "P": 16.6}}, "structure": {"cell": {"a": 5.758, "b": 3.292, "c": 6.234, "beta": 90.29}, "sites": [["Ti", "1a", 0, 0, 0], ["W", "1a", 0.4951, 0, 0.1197], ["W", "1b", 0.4817, 0.5, 0.4973], ["W", "1b", 0.9788, 0.5, 0.6206], ["P", "1a", 0.1857, 0, 0.3838], ["P", "1a", 0.6843, 0, 0.7412], ["P", "1b", 0.3017, 0.5, 0.8722], ["P", "1b", 0.7936, 0.5, 0.2373]], "relaxed_in": "r²SCAN", "starting_structure": "a calculated one from the Materials Project"}, "ground_state": {"method": "r²SCAN", "program": "our DFT code", "energy_above_hull_meV_per_atom": 34, "magnetic_order": "none"}, "run_times": {"this_property": ["Our DFT code, r²SCAN single point with Bader charges (8 atoms, 720 k-points): 15 s on 16 vCPUs (AMD EPYC)."]}}